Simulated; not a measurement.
{"formula": "Pd2In3", "space_group": "P-3m1", "property": "relaxed structure and ground state", "method": {"name": "rVV10", "program": "VASP 6.6.1", "in_general": "The crystal is relaxed with density functional theory in VASP, a plane-wave PAW code, using rVV10, a nonlocal van der Waals functional, with spin. DFT starts from a learned potential's guess (PET-MAD or PET-OMat) where that lies near the starting structure, and from the starting structure too where the guess goes far. A few collinear magnetic orders are tried wherever a moment survives, and the relaxation keeps the starting symmetry unless such an order lowers it. All this is at 0 K, for perfectly ordered crystals, without zero-point energy, spin–orbit coupling or a Hubbard U. VASP gives the energies, forces and stresses, and our own optimiser moves the atoms and the cell, with the stress corrected for the finite cutoff."}, "values": {"volume_Å3_per_atom": 21.18, "density_g_per_cm3": 8.74, "formation_energy_eV_per_atom": -0.417, "band_gap_eV": 0.0, "magnetic_order": "none"}, "structure": {"cell": {"a": 4.64, "c": 5.681}, "sites": [["Pd", "2d", "1/3", "2/3", 0.1503], ["In", "1a", 0, 0, 0], ["In", "2d", "1/3", "2/3", 0.6437]], "relaxed_in": "rVV10", "starting_structure": "a calculated one from the Materials Project", "before_relaxation": {"space_group": "P-3m1", "cell": {"a": 4.561, "c": 5.564}, "sites": [["Pd", "2d", "1/3", "2/3", 0.15], ["In", "1a", 0, 0, 0], ["In", "2d", "1/3", "2/3", 0.6449]]}}, "notes_on_the_results": {"notes": ["Relaxed Pd₂In₃: space group P-3m1, 5 atoms in the primitive cell, 21.18 Å³ per atom, 8.74 g/cm³", "Neighbours: Pd has 8 In at 2.80 to 2.92 Å and 3 Pd at 3.18 Å. In1 has 6 Pd at 2.81 Å and 6 In at 3.36 Å. In2 has 5 Pd (1 at 2.80, 1 at 2.88 and 3 at 2.92 Å) and 6 In (3 at 3.14 and 3 at 3.36 Å).", "Formation energy: −0.417 eV per atom, from fcc Pd (space group Fm-3m, ferromagnetic in rVV10, unlike the real metal) and fcc In (space group Fm-3m, not its usual form).", "Magnetism: no moments. No lower state came from starting with parallel spins.", "Band gap (rVV10): none, so it is a metal. The density of states at the Fermi level, averaged over about 0.1 eV, is 0.33 per eV per atom."]}, "run_times": {"this_calculation": ["VASP, rVV10 single point, 4 runs (5 atoms): from 29 s (4×4×4 k-mesh, spin-polarised, light settings) to 71 s (525 k-points) on 16 vCPUs, summing to 3.2 min.", "The learned potential PET-OMat, finite-difference Hessian to precondition DFT's relaxation, 2 runs (5 atoms): 8 s each on 4 vCPUs (AMD EPYC).", "VASP, rVV10 relaxation, 2 runs (5 atoms, 3 steps): 98 s (243 k-points) and 3.1 min (525 k-points) on 16 vCPUs (Intel Xeon).", "VASP, rVV10 single point with band energies (5 atoms, 525 k-points, bands at 131 k-points): 2.0 min on 16 vCPUs (Intel Xeon).", "Together these used 2.6 vCPU-hours."]}}